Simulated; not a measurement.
{"material": "amorphous Mg₁O₀.₈₆N₀.₁ on GaN", "family": "amorphous insulators on GaN and silicon carbide", "design": {"channel": "GaN", "host": "Mg", "guest": "Mg", "share": 0.2, "nitrogen": 0.1}, "what": "one cell of amorphous Mg₁O₀.₈₆N₀.₁", "formula": "Mg68N6O59", "method": "Quenched from the melt with the learned potential PET-MAD, which also gave the vibrations, and relaxed with its cell in r²SCAN (our DFT code). The gap with vibrations is from one snapshot, so its difference from the gap at rest is noisy. A gap is at Γ. It passes over one filled level for every 20 anions, and up to as many empty ones that are spread over fewer than ten atoms. The optical permittivity is from r²SCAN in VASP.", "check_against_measurements": {"summary": "Barriers for holes were compared with 18 photoemission values from three groups, mostly of simple oxides on GaN. A change of insulator within one group's values was 0.63 eV off, against 1.03 eV for predicting no change, but among the metal oxides alone it was hardly better than predicting no change. Barriers for electrons failed the same check (1.6 eV off, no better than no change), and oxynitrides, the interface's own dipole and the other properties are unchecked.", "properties": {"barrier for holes": {"bar": "missed, with an error in a change of 0.63 eV, where 0.5 was allowed and predicting no change gives 1.03", "least_change_taken_as_resolved": "0.65 eV"}}, "failed": {"barrier for electrons": "an error in a change of 1.63 eV, against a bar of 0.50 and 1.60 for predicting no change"}}, "known_limit": "Against 12 measured cases on GaN and SiC, ten of this method's conduction edges were within about 0.8 eV, as often high as low. MgO's was about 3 eV too low, and that of an oxide of Al and Ti 1.5 eV too high. So a change in the barrier for electrons between insulators was no better than predicting none.", "caveats": ["By our own rule, a cell is partly crystallised if its cations' strongest Bragg peak is over half a perfect crystal's. Glassy ones have 0.15 to 0.4 of it, and some lie between.", "The hybrid's gaps of these glasses can miss those of real films by about 2 eV either way. Silica's is 9.9 eV against a measured 8.9 (Afanas'ev and Stesmans, 2000), and MgO's barriers on GaN are 2.3 eV for holes and 0.1 for electrons, against a measured 1.2 and 2.8 (Supardan and colleagues, 2019)."], "quench_ps": 13.8, "partly_crystallised": false, "density_g_cm3": 2.824, "optical_permittivity_zz": 3.119, "gap_ev": {"r2scan": 2.325, "hse06": 3.107, "dielectric_dependent_pbe0": 4.397, "dielectric_dependent_pbe0_with_vibrations": 4.159}, "cations": {"Mg": {"anions_around": 4.515, "median_bond_angstrom": 2.036}}, "largest_force_left_ev_angstrom": 0.036, "structure_from_learned_potential": {"lattice_angstrom": [[11.665, 0.0, 0.0], [0.0, 11.665, 0.0], [0.0, 0.0, 11.665]], "sites_fractional": [["Mg", 0.1654, 0.5592, 0.7898], ["O", 0.8999, 0.8351, 0.4304], ["Mg", 0.5848, 0.606, 0.9281], ["O", 0.8242, 0.2319, 0.7172], ["O", 0.1027, 0.3933, 0.7954], ["O", 0.0467, 0.1723, 0.2212], ["Mg", 0.3872, 0.1393, 0.8029], ["O", 0.405, 0.3927, 0.051], ["O", 0.6138, 0.0559, 0.1065], ["Mg", 0.2563, 0.1454, 0.2434], ["Mg", 0.285, 0.984, 0.9612], ["O", 0.9429, 0.1204, 0.4454], ["Mg", 0.8029, 0.3248, 0.0662], ["Mg", 0.6147, 0.8906, 0.5473], ["Mg", 0.242, 0.7282, 0.9323], ["Mg", 0.3088, 0.2477, 0.022], ["Mg", 0.1447, 0.212, 0.842], ["Mg", 0.3929, 0.9456, 0.6248], ["Mg", 0.6457, 0.3195, 0.7915], ["Mg", 0.4355, 0.0361, 0.128], ["O", 0.5447, 0.4479, 0.8654], ["Mg", 0.3679, 0.4679, 0.4595], ["Mg", 0.4239, 0.0877, 0.4074], ["Mg", 0.7594, 0.8797, 0.9357], ["Mg", 0.2456, 0.3536, 0.6935], ["N", 0.1034, 0.2039, 0.6383], ["O", 0.7827, 0.4955, 0.7416], ["Mg", 0.4388, 0.3191, 0.2271], ["Mg", 0.2454, 0.1881, 0.5298], ["O", 0.5363, 0.9093, 0.7041], ["O", 0.7679, 0.3079, 0.4487], ["Mg", 0.6093, 0.1601, 0.2415], ["O", 0.2379, 0.8853, 0.5998], ["O", 0.3307, 0.4962, 0.7397], ["O", 0.3644, 0.8401, 0.9434], ["N", 0.2347, 0.0744, 0.3975], ["O", 0.4489, 0.9282, 0.4641], ["Mg", 0.0761, 0.4156, 0.9596], ["O", 0.4166, 0.1068, 0.97], ["Mg", 0.1583, 0.0256, 0.6648], ["Mg", 0.0199, 0.1638, 0.0549], ["Mg", 0.8381, 0.9829, 0.3999], ["Mg", 0.5751, 0.3825, 0.0237], ["Mg", 0.8665, 0.4478, 0.4013], ["O", 0.2439, 0.5408, 0.3845], ["Mg", 0.9344, 0.7817, 0.8176], ["Mg", 0.1271, 0.7871, 0.6853], ["Mg", 0.0902, 0.5131, 0.353], ["Mg", 0.2605, 0.9071, 0.4369], ["N", 0.7516, 0.0037, 0.5688], ["N", 0.5926, 0.7686, 0.9984], ["O", 0.7567, 0.0978, 0.3029], ["O", 0.7113, 0.535, 0.3962], ["O", 0.3063, 0.2789, 0.8422], ["O", 0.6015, 0.3663, 0.6264], ["O", 0.0971, 0.4974, 0.1712], ["Mg", 0.2989, 0.6693, 0.3014], ["Mg", 0.9793, 0.3124, 0.7201], ["O", 0.8089, 0.7011, 0.6064], ["O", 0.1957, 0.7979, 0.3251], ["O", 0.5517, 0.1922, 0.4566], ["O", 0.015, 0.9204, 0.2351], ["Mg", 0.8822, 0.5535, 0.8702], ["N", 0.0155, 0.643, 0.7658], ["Mg", 0.799, 0.6933, 0.431], ["O", 0.5399, 0.6602, 0.7672], ["Mg", 0.3752, 0.4283, 0.8852], ["Mg", 0.9527, 0.8417, 0.0946], ["Mg", 0.8892, 0.2303, 0.3005], ["O", 0.7866, 0.7017, 0.8809], ["Mg", 0.4893, 0.567, 0.2033], ["Mg", 0.51, 0.8292, 0.3444], ["N", 0.9988, 0.9238, 0.694], ["O", 0.4627, 0.5746, 0.5565], ["Mg", 0.7505, 0.6938, 0.0651], ["O", 0.3411, 0.327, 0.5519], ["O", 0.4698, 0.8859, 0.1952], ["O", 0.4984, 0.4398, 0.3339], ["O", 0.9137, 0.4454, 0.997], ["O", 0.0196, 0.3601, 0.3598], ["O", 0.2719, 0.3108, 0.2064], ["O", 0.1977, 0.043, 0.8353], ["O", 0.141, 0.2758, 0.0184], ["Mg", 0.4814, 0.2327, 0.6095], ["O", 0.6456, 0.7768, 0.4302], ["Mg", 0.019, 0.7742, 0.3369], ["Mg", 0.0833, 0.6373, 0.0686], ["Mg", 0.872, 0.8579, 0.5921], ["Mg", 0.6788, 0.4461, 0.2466], ["O", 0.1912, 0.551, 0.9632], ["O", 0.4627, 0.6762, 0.3235], ["O", 0.8351, 0.3888, 0.2236], ["O", 0.9307, 0.8962, 0.9388], ["O", 0.8561, 0.1681, 0.07], ["Mg", 0.7839, 0.0422, 0.1418], ["Mg", 0.0149, 0.2735, 0.4999], ["O", 0.4379, 0.1487, 0.2501], ["Mg", 0.5931, 0.1248, 0.9495], ["O", 0.6079, 0.3106, 0.1738], ["O", 0.1359, 0.7924, 0.0509], ["Mg", 0.9184, 0.5711, 0.6427], ["O", 0.2581, 0.0261, 0.1211], ["O", 0.7807, 0.8738, 0.1133], ["O", 0.6895, 0.2747, 0.946], ["Mg", 0.1754, 0.8919, 0.1817], ["Mg", 0.9131, 0.0866, 0.627], ["Mg", 0.6535, 0.042, 0.7203], ["O", 0.6342, 0.5412, 0.1018], ["Mg", 0.0645, 0.057, 0.3411], ["O", 0.9376, 0.4154, 0.5759], ["O", 0.9905, 0.1546, 0.8818], ["Mg", 0.6164, 0.8891, 0.1187], ["O", 0.3477, 0.6301, 0.134], ["Mg", 0.5069, 0.8164, 0.8465], ["Mg", 0.5692, 0.622, 0.438], ["Mg", 0.3769, 0.6517, 0.6816], ["Mg", 0.2659, 0.481, 0.1141], ["Mg", 0.0271, 0.9958, 0.851], ["Mg", 0.5126, 0.4921, 0.6965], ["O", 0.9499, 0.6063, 0.3609], ["Mg", 0.431, 0.7699, 0.0802], ["Mg", 0.7782, 0.3681, 0.6161], ["Mg", 0.1071, 0.3269, 0.2144], ["O", 0.3567, 0.1069, 0.6369], ["O", 0.5509, 0.1748, 0.7643], ["Mg", 0.9252, 0.5147, 0.1637], ["Mg", 0.6042, 0.364, 0.4526], ["O", 0.9184, 0.6713, 0.1053], ["O", 0.7151, 0.0283, 0.875], ["Mg", 0.8234, 0.1629, 0.8894], ["Mg", 0.7105, 0.6528, 0.7299], ["O", 0.251, 0.7113, 0.7671], ["Mg", 0.7145, 0.15, 0.4723]]}, "structure_after_r2scan": {"lattice_angstrom": [[11.507, -0.29, 0.077], [-0.29, 11.53, 0.022], [0.077, 0.022, 11.889]], "sites_fractional": [["Mg", 0.1681, 0.556, 0.7865], ["O", 0.9075, 0.8431, 0.4352], ["Mg", 0.5983, 0.6162, 0.9168], ["O", 0.8266, 0.2258, 0.7184], ["O", 0.1066, 0.3885, 0.7995], ["O", 0.0438, 0.1768, 0.2245], ["Mg", 0.3842, 0.1296, 0.8029], ["O", 0.4052, 0.3825, 0.0475], ["O", 0.6146, 0.0546, 0.1049], ["Mg", 0.2549, 0.1558, 0.2447], ["Mg", 0.2735, 0.975, 0.9655], ["O", 0.9408, 0.1236, 0.4448], ["Mg", 0.7916, 0.3184, 0.0766], ["Mg", 0.6085, 0.8905, 0.5479], ["Mg", 0.2305, 0.735, 0.9125], ["Mg", 0.3113, 0.2333, 0.0111], ["Mg", 0.1442, 0.2127, 0.8417], ["Mg", 0.3853, 0.9432, 0.6196], ["Mg", 0.6505, 0.3269, 0.7928], ["Mg", 0.4332, 0.0372, 0.1259], ["O", 0.5487, 0.4524, 0.8652], ["Mg", 0.3675, 0.4656, 0.4553], ["Mg", 0.4214, 0.0892, 0.4009], ["Mg", 0.751, 0.8771, 0.938], ["Mg", 0.2488, 0.3488, 0.692], ["N", 0.1012, 0.202, 0.6377], ["O", 0.784, 0.4825, 0.7419], ["Mg", 0.443, 0.3223, 0.2208], ["Mg", 0.2445, 0.1839, 0.5287], ["O", 0.527, 0.9097, 0.6983], ["O", 0.7694, 0.3084, 0.4512], ["Mg", 0.6125, 0.1621, 0.2338], ["O", 0.2264, 0.8857, 0.5916], ["O", 0.3338, 0.4945, 0.7413], ["O", 0.3625, 0.8404, 0.9352], ["N", 0.233, 0.0745, 0.3933], ["O", 0.4454, 0.9284, 0.46], ["Mg", 0.0765, 0.4178, 0.9591], ["O", 0.4178, 0.1011, 0.9671], ["Mg", 0.1574, 0.0236, 0.6695], ["Mg", 0.0212, 0.1709, 0.0604], ["Mg", 0.8279, 0.9808, 0.4077], ["Mg", 0.5775, 0.3869, 0.0194], ["Mg", 0.8666, 0.4519, 0.3997], ["O", 0.2423, 0.5512, 0.4044], ["Mg", 0.9303, 0.7762, 0.8191], ["Mg", 0.1219, 0.7811, 0.6809], ["Mg", 0.0906, 0.5227, 0.3583], ["Mg", 0.2541, 0.9055, 0.4329], ["N", 0.7498, 0.004, 0.5706], ["N", 0.5884, 0.7724, 0.9918], ["O", 0.7509, 0.0949, 0.306], ["O", 0.713, 0.5363, 0.3997], ["O", 0.3097, 0.2735, 0.8392], ["O", 0.6032, 0.366, 0.6271], ["O", 0.1009, 0.5036, 0.1782], ["Mg", 0.3008, 0.6681, 0.3016], ["Mg", 0.9823, 0.313, 0.7174], ["O", 0.813, 0.694, 0.6054], ["O", 0.1953, 0.7958, 0.3165], ["O", 0.5476, 0.1921, 0.4603], ["O", 0.0163, 0.9212, 0.2317], ["Mg", 0.8805, 0.5431, 0.8704], ["N", 0.0165, 0.64, 0.7692], ["Mg", 0.8044, 0.6945, 0.4347], ["O", 0.5447, 0.6615, 0.7598], ["Mg", 0.377, 0.427, 0.8851], ["Mg", 0.9543, 0.843, 0.0937], ["Mg", 0.8896, 0.2338, 0.3091], ["O", 0.778, 0.6822, 0.8824], ["Mg", 0.4938, 0.5737, 0.203], ["Mg", 0.5106, 0.8337, 0.3408], ["N", 0.9945, 0.9201, 0.7008], ["O", 0.4684, 0.5699, 0.5537], ["Mg", 0.7525, 0.6912, 0.0724], ["O", 0.3452, 0.3258, 0.5532], ["O", 0.458, 0.8814, 0.1907], ["O", 0.5061, 0.4397, 0.3291], ["O", 0.9125, 0.4393, 0.9986], ["O", 0.0178, 0.365, 0.3644], ["O", 0.274, 0.3266, 0.2271], ["O", 0.1957, 0.0415, 0.8391], ["O", 0.1501, 0.288, 0.0266], ["Mg", 0.4808, 0.2288, 0.6121], ["O", 0.6513, 0.786, 0.4275], ["Mg", 0.018, 0.7782, 0.3356], ["Mg", 0.1021, 0.6469, 0.0822], ["Mg", 0.8706, 0.858, 0.5946], ["Mg", 0.6785, 0.4505, 0.2488], ["O", 0.19, 0.5606, 0.961], ["O", 0.4666, 0.6761, 0.3247], ["O", 0.8354, 0.3905, 0.2289], ["O", 0.9241, 0.8876, 0.9402], ["O", 0.8541, 0.1674, 0.0725], ["Mg", 0.7857, 0.0377, 0.149], ["Mg", 0.0176, 0.2778, 0.5016], ["O", 0.4396, 0.1516, 0.2465], ["Mg", 0.5926, 0.1215, 0.9467], ["O", 0.6166, 0.3133, 0.1646], ["O", 0.147, 0.8078, 0.0451], ["Mg", 0.9228, 0.5683, 0.6438], ["O", 0.254, 0.0431, 0.1171], ["O", 0.7766, 0.8684, 0.1187], ["O", 0.6898, 0.2755, 0.944], ["Mg", 0.179, 0.9004, 0.1835], ["Mg", 0.9142, 0.0891, 0.6264], ["Mg", 0.6553, 0.0453, 0.7202], ["O", 0.6404, 0.5478, 0.1078], ["Mg", 0.0591, 0.0574, 0.3409], ["O", 0.9447, 0.4145, 0.5801], ["O", 0.992, 0.1544, 0.8913], ["Mg", 0.6092, 0.8866, 0.1149], ["O", 0.3466, 0.622, 0.14], ["Mg", 0.5041, 0.8177, 0.8405], ["Mg", 0.5724, 0.6249, 0.4354], ["Mg", 0.3846, 0.6507, 0.6751], ["Mg", 0.2667, 0.4689, 0.1114], ["Mg", 0.02, 0.9956, 0.8537], ["Mg", 0.5085, 0.4865, 0.6931], ["O", 0.9527, 0.6134, 0.3719], ["Mg", 0.4205, 0.7648, 0.0691], ["Mg", 0.7813, 0.3595, 0.6155], ["Mg", 0.1078, 0.3342, 0.2262], ["O", 0.347, 0.1027, 0.6402], ["O", 0.5509, 0.1736, 0.7629], ["Mg", 0.9286, 0.5109, 0.1539], ["Mg", 0.6059, 0.3686, 0.4564], ["O", 0.9267, 0.6718, 0.1083], ["O", 0.7129, 0.0253, 0.8731], ["Mg", 0.8237, 0.166, 0.893], ["Mg", 0.7128, 0.6391, 0.725], ["O", 0.2556, 0.7128, 0.753], ["Mg", 0.7086, 0.1487, 0.4723]]}, "run_times": ["r²SCAN and HSE06 on the channel's crystal in our DFT code (4 atoms): 11 s on 16 vCPUs (Intel Xeon).", "melt, quench and vibrations of the glass with PET-MAD, 6 runs (133 atoms): 2,557 to 3,021 s each on 4 vCPUs (AMD EPYC).", "r²SCAN relaxation of the glass in our DFT code, 6 runs (133 atoms): 213 to 528 s each on 16 vCPUs (AMD EPYC).", "levels of the glass in our DFT code, once with HSE06 and twice with dielectric-dependent PBE0, 6 runs (133 atoms): 305 to 602 s each on 16 vCPUs (AMD EPYC).", "melt and quench of the insulator on the channel with PET-MAD, 10 runs (319 atoms): 1,424 to 2,404 s each on 16 vCPUs (AMD EPYC).", "r²SCAN relaxation of the stack in our DFT code, 10 runs (409 atoms): 269 to 676 s each on 16 vCPUs (AMD EPYC, Intel Xeon)."]}